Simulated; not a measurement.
{"material": "amorphous SiO₂/largely crystalline HfO₂ with an oxide layer of 75% Na and 25% Ga", "family": "dipole layers between amorphous silica and largely crystalline hafnia", "design": {"dopant": "Ga", "codopant": "Na", "share": 75}, "added_cations_1e14_per_cm2": {"Ga": 1.81, "Na": 5.44}, "method": "Learned potentials made this structure. NEP89 quenched the two films, and PET-MAD relaxed them, and then, with every mass set to 25 u, melted the middle of the stack at 5000 K, held it at 3200 K for 4.5 ps, cooled it to 1400 K in 9 ps and then to 100 K, and relaxed it. r²SCAN at 500 eV (PAW, Γ point, dipole correction) then relaxed it for up to 12 steps, towards 0.12 eV/Å. Atoms tagged 0 stayed where the potentials put them, and those tagged 2 moved as one body. The undoped stacks' and crystalline oxides' values were calculated beforehand in the DFT code, with the same PAW files. A threshold shift is the vacuum step of a blank, which is the same stack with a layer of HfO₂, less this stack's.", "check_against_measurements": "This method missed its check: for six elements, differences between mean shifts were 0.32 V off, where 0.25 was allowed and predicting no change gives 0.44. That supports a large change's direction, and not its size. The other quantities are unchecked. No measured shift was compared for Ga. No measured shift was compared for Na.", "limits": "There is no silicon channel, gate metal or fixed charge, and the layer was put at the interface by hand. The potentials have no explicit long-range electrostatics. PET-MAD's energies favour large dipoles more than r²SCAN's do, so it probably exaggerates differences between layers. The slab's free faces can set its gap. The melt's height is fixed by an assumed volume for each oxide, which the added thickness mostly repeats.", "note": "This is one small glass. Its step scatters from glass to glass by 0.6 to 1.2 V, depending on the layer, so only the mean of many is a prediction. A state's shares are as the DFT code divides it among the atoms, and another division would give other shares.", "zero_of_the_shifts": "The blank only adds HfO₂ to HfO₂, which should shift nothing, yet its vacuum step lies 0.26 ± 0.05 V from that of the stack with no layer, for an unknown cause. So the zero of these shifts is unsure by about that much, and those from the blank were mostly more negative than the measured ones.", "threshold_shift_of_all_cells_V": {"mean": -1.174, "standard_error": 0.081, "cells": 125, "mean_from_the_stack_with_no_layer": -0.91}, "r2SCAN": {"vacuum_step_hafnia_less_silica_eV": -0.511, "slab_gap_eV": 4.35, "highest_filled_state_shares": {"Si": 0.0, "O": 0.96, "Hf": 0.04, "Na": 0.0, "Ga": 0.0}, "lowest_empty_state_shares": {"Si": 0.06, "O": 0.55, "Hf": 0.29, "Na": 0.08, "Ga": 0.02}, "threshold_shift_V": -1.094, "largest_force_left_eV_per_angstrom": 0.068, "dopants": {"Ga": {"effective_coordination_number": 3.99, "oxygen_bond_angstrom": 1.826, "share_of_its_oxygens_on_Si": 0.88, "share_of_its_oxygens_on_Hf": 0.12}, "Na": {"effective_coordination_number": 4.38, "oxygen_bond_angstrom": 2.451, "share_of_its_oxygens_on_Si": 0.67, "share_of_its_oxygens_on_Hf": 0.53}}, "Si_O_Si_bridges": 39, "oxygens_on_one_Si": 18, "O_O_bonds": 0}, "structure_from_the_learned_potentials": {"cell_angstrom": [10.5, 10.5, 28.0], "elements": "Si Si O O Si O O Si O Si Si Si O O O O Si Si O O O O Si O O O O O Si O Si O O O O O Si O Si O Si O O O O O O O O O Si O Si Si Si Si O Si O O O O O Si Si O O O O O O Si O Hf O Hf O O O O O O O O O Hf O Hf Hf O O O O O O Hf Hf O Hf Hf O O O O O O Hf Hf O Hf Hf Hf O O Hf O Hf O O Hf O Hf O O Hf Hf O Hf O O O O O O Hf O O O O Hf O Hf O O Na O O O Ga O Na Ga O Na Na Na O Na", "tags": "01100001000110100010110101011010010101101011100000010111000111101101010122212111112121121221121211112112222111212221222222221211222111221122111111111111111111", "positions_angstrom": [[4.136, 7.156, 6.208], [7.572, 8.952, 12.503], [7.686, 3.41, 11.132], [8.192, 3.64, 8.527], [0.783, 10.255, 5.86], [3.46, 0.611, 8.892], [5.888, 6.121, 8.427], [8.917, 5.779, 16.554], [10.328, 5.417, 7.805], [1.398, 2.364, 6.354], [1.23, 7.497, 5.78], [2.075, 7.362, 13.69], [7.796, 8.078, 11.108], [1.045, 3.868, 5.93], [1.879, 3.717, 9.113], [9.166, 0.664, 8.726], [3.33, 0.616, 7.285], [4.938, 7.411, 8.824], [6.362, 1.633, 12.202], [4.761, 0.127, 6.746], [8.822, 2.22, 13.15], [2.798, 3.467, 14.87], [5.347, 4.935, 7.405], [3.598, 0.246, 11.526], [4.253, 4.158, 8.314], [6.0, 9.294, 12.511], [7.31, 9.97, 6.961], [1.491, 6.59, 9.656], [8.995, 7.031, 10.776], [4.71, 5.647, 6.089], [8.661, 3.995, 10.006], [0.608, 2.029, 7.735], [0.932, 1.259, 5.225], [1.441, 1.366, 10.231], [3.703, 7.352, 7.767], [3.369, 5.119, 10.74], [5.804, 9.42, 7.03], [3.829, 2.622, 10.473], [3.225, 5.036, 15.151], [8.168, 1.87, 6.58], [0.772, 2.549, 9.284], [9.794, 10.191, 6.457], [8.601, 10.241, 12.477], [6.869, 3.876, 13.713], [7.963, 8.06, 13.766], [0.265, 6.257, 5.336], [1.03, 7.616, 7.409], [5.348, 8.243, 5.962], [2.071, 10.156, 6.879], [5.714, 8.797, 8.533], [7.937, 3.423, 6.953], [10.089, 3.235, 10.134], [8.584, 0.428, 7.204], [3.095, 1.177, 10.353], [3.377, 3.931, 9.647], [2.761, 6.622, 10.658], [6.418, 3.913, 6.776], [10.377, 4.962, 6.243], [2.784, 7.264, 5.352], [4.148, 7.437, 10.244], [2.078, 5.842, 14.296], [8.597, 5.587, 10.185], [7.714, 0.57, 14.855], [0.256, 6.779, 8.574], [7.372, 2.82, 12.628], [9.924, 6.817, 12.046], [2.973, 2.084, 6.656], [9.707, 7.681, 9.406], [0.846, 8.879, 5.009], [3.086, 5.31, 16.718], [8.918, 4.305, 5.998], [8.938, 0.724, 13.799], [3.409, 0.099, 22.927], [10.029, 7.097, 21.463], [5.895, 1.847, 21.163], [0.67, 5.403, 18.885], [5.892, 5.346, 21.17], [6.13, 8.681, 15.847], [0.026, 1.69, 17.32], [9.864, 3.661, 19.334], [9.132, 5.937, 14.954], [10.322, 0.476, 14.563], [0.644, 8.845, 21.171], [9.202, 9.647, 16.906], [0.641, 5.348, 21.176], [4.186, 9.433, 15.486], [7.295, 1.479, 18.012], [2.116, 1.848, 22.555], [7.174, 10.336, 16.575], [8.657, 3.596, 22.932], [8.618, 1.852, 20.968], [8.147, 6.982, 17.394], [5.213, 0.428, 16.735], [3.371, 1.854, 20.971], [7.066, 9.09, 18.401], [10.028, 3.597, 21.46], [5.08, 1.675, 18.444], [2.51, 0.146, 15.792], [3.716, 1.902, 15.678], [9.123, 1.876, 18.731], [5.894, 8.846, 21.168], [3.398, 8.141, 14.213], [2.142, 4.16, 18.944], [3.369, 8.845, 20.974], [3.407, 3.596, 22.93], [8.615, 5.346, 20.975], [2.115, 5.346, 22.56], [2.953, 8.676, 18.888], [4.794, 7.095, 19.292], [9.003, 8.717, 18.73], [2.114, 8.845, 22.558], [0.555, 0.025, 16.429], [8.657, 0.099, 22.922], [8.656, 7.097, 22.933], [7.364, 8.845, 22.556], [10.01, 7.115, 19.382], [10.032, 0.097, 21.455], [6.216, 3.596, 22.981], [3.366, 5.346, 20.973], [7.366, 1.848, 22.552], [3.406, 7.096, 22.928], [4.782, 0.097, 21.457], [6.218, 0.099, 22.981], [0.966, 3.595, 22.987], [3.785, 5.257, 18.592], [7.364, 5.345, 22.558], [10.411, 5.448, 17.08], [6.29, 4.451, 15.56], [0.969, 0.098, 22.981], [0.966, 7.099, 22.991], [6.216, 7.097, 22.984], [5.399, 2.914, 16.21], [4.45, 0.024, 19.345], [2.214, 6.8, 18.908], [4.778, 3.596, 21.456], [8.618, 8.843, 20.973], [8.0, 4.437, 16.694], [1.402, 9.525, 18.052], [0.644, 1.849, 21.168], [4.778, 7.095, 21.457], [9.7, 0.076, 19.379], [5.944, 7.563, 17.593], [5.666, 5.636, 17.272], [4.973, 3.628, 19.27], [7.791, 0.894, 10.41], [4.519, 0.589, 14.267], [4.714, 5.414, 14.623], [4.007, 8.37, 17.215], [9.599, 7.265, 13.808], [3.351, 2.037, 17.602], [0.277, 9.858, 9.36], [5.095, 0.4, 12.559], [0.714, 8.07, 14.172], [7.248, 4.867, 19.095], [5.187, 7.109, 13.039], [0.36, 4.117, 15.046], [2.33, 7.219, 12.079], [1.859, 1.973, 19.158]]}, "structure_after_r2SCAN": {"cell_angstrom": [10.5, 10.5, 28.0], "elements": "Si Si O O Si O O Si O Si Si Si O O O O Si Si O O O O Si O O O O O Si O Si O O O O O Si O Si O Si O O O O O O O O O Si O Si Si Si Si O Si O O O O O Si Si O O O O O O Si O Hf O Hf O O O O O O O O O Hf O Hf Hf O O O O O O Hf Hf O Hf Hf O O O O O O Hf Hf O Hf Hf Hf O O Hf O Hf O O Hf O Hf O O Hf Hf O Hf O O O O O O Hf O O O O Hf O Hf O O Na O O O Ga O Na Ga O Na Na Na O Na", "tags": "01100001000110100010110101011010010101101011100000010111000111101101010122212111112121121221121211112112222111212221222222221211222111221122111111111111111111", "positions_angstrom": [[4.136, 7.156, 6.208], [7.446, 8.712, 12.481], [7.676, 3.087, 11.076], [8.192, 3.64, 8.527], [0.783, 10.255, 5.86], [3.46, 0.611, 8.892], [5.888, 6.121, 8.427], [8.742, 5.28, 16.387], [10.328, 5.417, 7.805], [1.398, 2.364, 6.354], [1.23, 7.497, 5.78], [1.952, 7.015, 13.688], [7.683, 7.887, 11.071], [1.045, 3.868, 5.93], [1.882, 3.702, 9.111], [9.166, 0.664, 8.726], [3.33, 0.616, 7.285], [4.938, 7.411, 8.824], [6.236, 1.397, 12.203], [4.761, 0.127, 6.746], [8.649, 1.981, 13.251], [2.478, 3.015, 14.765], [5.347, 4.935, 7.405], [3.524, 0.16, 11.494], [4.253, 4.158, 8.314], [5.872, 9.022, 12.502], [7.31, 9.97, 6.961], [1.492, 6.59, 9.632], [8.938, 6.905, 10.774], [4.71, 5.647, 6.089], [8.623, 3.857, 10.039], [0.608, 2.029, 7.735], [0.932, 1.259, 5.225], [1.429, 1.342, 10.214], [3.703, 7.352, 7.767], [3.382, 5.102, 10.725], [5.804, 9.42, 7.03], [3.813, 2.596, 10.482], [2.943, 4.578, 15.034], [8.168, 1.87, 6.58], [0.775, 2.538, 9.289], [9.794, 10.191, 6.457], [8.44, 10.024, 12.441], [6.722, 3.745, 13.542], [7.864, 7.814, 13.737], [0.265, 6.257, 5.336], [1.03, 7.616, 7.409], [5.348, 8.243, 5.962], [2.071, 10.156, 6.879], [5.714, 8.797, 8.533], [7.937, 3.423, 6.953], [10.099, 3.207, 10.149], [8.584, 0.428, 7.204], [3.076, 1.152, 10.36], [3.382, 3.908, 9.648], [2.748, 6.593, 10.655], [6.418, 3.913, 6.776], [10.377, 4.962, 6.243], [2.784, 7.264, 5.352], [4.108, 7.439, 10.227], [1.85, 5.445, 14.155], [8.5, 5.428, 10.322], [7.517, 0.186, 14.836], [0.256, 6.779, 8.574], [7.25, 2.591, 12.586], [9.904, 6.779, 12.024], [2.973, 2.084, 6.656], [9.628, 7.568, 9.399], [0.846, 8.879, 5.009], [2.855, 4.824, 16.613], [8.918, 4.305, 5.998], [8.744, 0.439, 13.806], [3.165, -0.535, 22.84], [9.785, 6.463, 21.376], [5.651, 1.214, 21.076], [0.42, 4.776, 18.784], [5.648, 4.713, 21.083], [5.93, 8.16, 15.772], [-0.136, 1.043, 17.302], [9.639, 3.046, 19.242], [9.052, 5.602, 14.828], [10.135, 0.127, 14.524], [0.399, 8.212, 21.084], [8.988, 9.062, 16.786], [0.397, 4.714, 21.089], [4.004, 9.001, 15.488], [7.107, 0.91, 17.949], [1.872, 1.214, 22.468], [7.004, 9.79, 16.5], [8.413, 2.962, 22.844], [8.374, 1.219, 20.88], [7.952, 6.43, 17.282], [5.048, -0.09, 16.698], [3.127, 1.22, 20.884], [6.869, 8.516, 18.318], [9.784, 2.963, 21.373], [4.879, 1.06, 18.411], [2.313, -0.337, 15.777], [3.435, 1.472, 15.593], [8.93, 1.248, 18.673], [5.649, 8.212, 21.081], [3.327, 7.642, 14.246], [1.914, 3.552, 18.817], [3.125, 8.211, 20.887], [3.163, 2.963, 22.842], [8.371, 4.712, 20.888], [1.871, 4.712, 22.473], [2.692, 8.039, 18.812], [4.566, 6.486, 19.2], [8.807, 8.1, 18.623], [1.87, 8.212, 22.471], [0.354, -0.576, 16.325], [8.413, -0.534, 22.834], [8.412, 6.463, 22.846], [7.12, 8.212, 22.469], [9.775, 6.483, 19.292], [9.788, -0.536, 21.367], [5.972, 2.962, 22.894], [3.122, 4.712, 20.886], [7.122, 1.214, 22.464], [3.162, 6.462, 22.841], [4.537, -0.536, 21.37], [5.974, -0.535, 22.894], [0.722, 2.962, 22.9], [3.542, 4.645, 18.494], [7.12, 4.712, 22.471], [10.192, 4.86, 16.97], [6.023, 3.993, 15.442], [0.724, -0.536, 22.894], [0.722, 6.465, 22.904], [5.972, 6.464, 22.896], [5.181, 2.39, 15.934], [4.2, -0.591, 19.263], [1.983, 6.175, 18.832], [4.534, 2.963, 21.369], [8.374, 8.209, 20.886], [7.811, 3.949, 16.404], [1.137, 8.853, 17.938], [0.4, 1.215, 21.081], [4.534, 6.461, 21.37], [9.474, -0.563, 19.302], [5.709, 7.027, 17.523], [5.464, 5.086, 17.173], [4.776, 3.038, 19.185], [7.757, 0.642, 10.413], [4.289, 0.157, 14.235], [4.44, 4.924, 14.511], [3.808, 7.861, 17.168], [9.51, 7.027, 13.812], [3.206, 1.552, 17.531], [0.37, 9.858, 9.162], [4.993, 0.132, 12.576], [0.644, 7.772, 14.286], [7.01, 4.275, 18.961], [5.253, 6.709, 13.239], [0.023, 3.599, 14.708], [2.214, 7.083, 12.075], [1.643, 1.364, 19.032]]}, "run_times": ["melt and quench of 2 cells with the learned potential PET-MAD, 64 runs (158 atoms): 2,685 to 6,241 s each on 4 vCPUs (AMD EPYC, Intel Xeon).", "r²SCAN relaxation, 125 runs (158 atoms): 138 to 780 s each on 16 vCPUs (AMD EPYC, Intel Xeon).", "HSE06 single point, 4 runs (158 atoms): 514 to 1,085 s each on 16 vCPUs (AMD EPYC, Intel Xeon)."]}